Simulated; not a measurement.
{"formula": "NpICl3", "space_group": "P2_1/m", "property": "altermagnetism and spin splitting", "method": {"name": "r²SCAN+rVV10", "program": "dft", "known_error": "Its classing of a given order agreed with a second analysis for all 137 antiferromagnets in our tests, so it is as sure as the calculated order and structure."}, "notes": ["The values leave out spin–orbit coupling.", "The remaining notes are on the crystal's structure and ground state.", "A partly filled 5f shell has several states in r²SCAN, and a calculation can end in one that is up to 0.1 eV per atom above the lowest, with another gap and another ranking of the magnetic orders.", "The moments on neptunium are the spins alone, without the orbital moment, which opposes the spin and is usually as large or larger. The real moments on neptunium, and their order, may be quite different, or they may vanish.", "r²SCAN puts the filled 5f levels of neptunium too high and the empty ones too low, so the real gap may be much wider than r²SCAN's, as it was by 1.5 to 2 eV in our tests of three dioxides.", "r²SCAN+rVV10 can choose the wrong magnetic order, or give one to a crystal that really has none."], "structure": {"cell": {"a": 6.187, "b": 8.281, "c": 6.504, "beta": 87.4}, "sites": [["Np", "2e", 0.0114, 0.25, 0.0059], ["I", "2e", 0.7162, 0.25, 0.6721], ["Cl", "2e", 0.2719, 0.25, 0.287], ["Cl", "4f", 0.2183, 0.503, 0.824]], "relaxed_in": "r²SCAN+rVV10", "starting_structure": "a calculated one from the Alexandria database"}, "values": {"is_altermagnet": false, "largest_spin_moment_within_a_sphere_μB": 2.89}, "ground_state": {"method": "r²SCAN+rVV10", "program": "dft", "energy_above_hull_meV_per_atom": 151, "magnetic_order": "antiferromagnetic"}, "notes_on_the_results": {"notes": ["In the calculated order, spins are parallel out to 6.19 Å, and opposed in all of the Np–Np pairs at 6.50 Å and in none at 7.33 Å. The real crystal's pattern can be another.", "It isn't an altermagnet, since a translation takes one spin's atoms to the other's, which makes the two spins' bands the same at every k-point. None of the orders that were searched is one."]}}